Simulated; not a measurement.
{"formula": "GdNiGe3", "space_group": "Cmmm", "property": "Bader charges", "method": {"name": "r²SCAN, with Bader's analysis of the density", "program": "our DFT code", "known_error": "In our tests on over 100 crystals, our DFT code's and VASP's mean charges of an element differed by 0.01 e in the median, and by about 0.3 e at most, in perchlorates, where our DFT code's match a calculation with all the electrons."}, "notes": ["Sites are numbered by element in the order of the structure's list, and are given only where an element's atoms differ by 0.05 e or more.", "A Bader charge is not an oxidation state: in a salt it's usually smaller, and in an alloy it also counts how the atoms share the space.", "Our own script averages the atoms' charges, and gives any maximum of the density on a bond between two like atoms of a non-metal or metalloid to those atoms.", "Electrons between the atoms, as in an electride, count as an atom's unless the density has a maximum there.", "The remaining notes are on the crystal's structure and ground state.", "r²SCAN can choose the wrong magnetic order in a metal."], "structure": {"cell": {"a": 4.088, "b": 21.544, "c": 4.104}, "sites": [["Gd", "4i", 0, 0.1685, 0], ["Ni", "4j", 0, 0.3904, 0.5], ["Ge", "4i", 0, 0.4429, 0], ["Ge", "4j", 0, 0.0572, 0.5], ["Ge", "4j", 0, 0.2838, 0.5]], "relaxed_in": "r²SCAN", "starting_structure": "a calculated one from the Materials Project"}, "values": {"mean_charges_e": {"Gd": 1.54, "Ni": -0.51, "Ge": -0.34}, "charges_of_unlike_sites_e": {"Ge1": -0.11, "Ge2": -0.1, "Ge3": -0.82}, "mean_basin_volumes_Å3": {"Gd": 17.5, "Ni": 14.1, "Ge": 19.6}}, "ground_state": {"method": "r²SCAN", "program": "our DFT code", "energy_above_hull_meV_per_atom": 0, "magnetic_order": "antiferromagnetic"}, "run_times": {"this_property": ["Our DFT code, r²SCAN single point with Bader charges (10 atoms, 560 k-points, spin-polarised): 87 s on 16 vCPUs (AMD EPYC)."]}}